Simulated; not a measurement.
{"film": "amorphous In–Ga–Zn oxide (In:Ga:Zn = 3:1:1)", "defect": "an oxygen vacancy", "method": "Plane-wave PAW DFT in VASP 6.6.1, with the potentials In_d, Ga_d_GW, Zn, O and H, at 450 eV, in a periodic amorphous cell of about 72 metal atoms, made self-consistent at the one k-point (¼, ¼, ¼). Each run begins with a rough one in PBEsol, which in a charged cell gives a BRMIX warning, as it starts from neutral atoms. Every run is a single point at a structure that r²SCAN relaxed in our DFT code, in a cell that a learned potential had quenched. A defect's structure is a minimum from a search about one site. It needn't be the lowest there, nor its charge the stable one. The cell has one defect for about 100 O, and a uniform background cancels any charge. Its O are matched to the perfect film's by the least movement, which also names any vacant site, and a distance from the defect is from the nearest of that site and its H. r²SCAN and LAK are meta-GGAs, and HSE06 is a screened hybrid. A hyperfine coupling, as ESR or ENDOR sees it, is between the cell's one unpaired electron and a nucleus, with the atoms at rest, scalar relativity and no spin–orbit coupling. It has an isotropic (Fermi contact) part and a dipolar one, and its principal values include both. The core's polarisation is included for O, and left out for the metals. The nuclear g-factors are 5.586 for ¹H, −0.758 for ¹⁷O, 1.231 for ¹¹⁵In, 1.344 for ⁶⁹Ga and 0.350 for ⁶⁷Zn, from PySCF's table. An atom's spin is that within its own sphere, so the atoms' spins add up to less than one, and H's small sphere holds only about 37% of a neutral H atom's. The spread is the share of the atoms over which the spin lies, by the participation ratio of their spins' sizes. The pattern's standard deviation is that in field of all the ESR lines together, resolved splittings included, from the couplings of all the cell's In, Ga and H, taken as those isotopes, over all directions, at a g of 2 and in a much greater field. It isn't one line's width, and where one nucleus gives most of it, ESR may see separate lines. In, Ga and Zn count as bonded to O within 2.65, 2.35 and 2.5 Å, and to H within 2.45, 2.2 and 2.25, and H to O within 1.3.", "film's_making": "The film is modelled by 8 cubic, periodic and stoichiometric cells of 168 atoms, with no surface and no hydrogen of their own. A learned potential cooled each from a melt, at 10 K/ps from 1,900 to 700 K, at no pressure. r²SCAN relaxed the cells to zero pressure, though a cube keeps a shear stress of about 1 GPa, and aged them: it put a vacancy (neutral, and +2) or a proton at each O, or a hydride beside each metal atom, relaxed, undid that and relaxed again, and kept any form that was over 0.04 eV lower with no O–O or metal–metal bond. A wider search can still find lower ones. A sputtered or ALD film isn't made so, and its structure may differ.", "known_errors": "Such a form is almost never the stable one, and many sites have none. Of about 2,100, 99% lay over the mean of the two neighbouring charges in HSE06, and a neutral H atom by 1.7 to 3.2 eV. In eight small radicals in r²SCAN, each element's largest principal values were on average within 3% of those of PySCF with all electrons. In another, whose spin lies in a p orbital of O, r²SCAN's isotropic part there was 50% too large, and HSE06's 4%. At a Zn with spin in its d shell, the core's term that is left out can exceed the isotropic coupling. In six defects' cells in r²SCAN, four k-points moved the largest isotropic coupling by at most 3%, though in three the gap closed, so a larger cell, which wasn't tried, might not hold the electron so. LAK's and HSE06's values are at r²SCAN's structure, and would differ at their own. No second code has repeated a film.", "lab_check": "Against the largest principal values at ten nuclei, of interstitial Zn in ZnSe, H in CaF₂, muonium in MgO and the radicals ZnH, GaO and InO, HSE06's median miss was 5%, with eight within 30%, which passes our bars of 15% and three quarters. r²SCAN's was 5%, and LAK's 6%. But the only Ga and In among them, in GaO and InO, were 46 and 68% too small in HSE06, 30 and 44% in r²SCAN, and 10 and 12% in LAK. We found no measured coupling of a vacancy, or in a film.", "series": "Hyperfine couplings: oxygen vacancies in amorphous In–Ga–Zn oxide (In:Ga:Zn = 3:1:1)", "cell": {"name": "cell 6, site 158", "atoms_with_no_defect": "In42 Ga14 Zn14 O98", "side_Å": 13.04, "film's_density_g/cm³": 6.27}, "charge": "+1", "metals_about_the_vacant_site_in_the_perfect_film": "In2Ga", "atoms_within_4_Å_of_the_defect_or_described_below,_by_their_numbers_in_this_cell,_xyz_in_Å": "the vacant site: 0.00 0.00 0.00; In 39: 1.09 -0.27 -1.29; Ga 53: 0.69 1.23 1.40; O 161: -1.08 0.53 -1.77; In 12: -0.25 -2.08 0.97; O 118: 1.61 -1.85 0.16; O 127: -0.91 1.14 2.26; O 129: -2.21 -1.66 0.47; O 154: 1.10 2.75 0.54; In 17: -2.56 -0.81 -1.38; O 82: 2.26 0.62 2.04; O 126: 3.00 0.84 -0.91; O 90: 1.10 -2.10 -2.33; In 40: -2.17 2.35 -1.21; Zn 57: 3.01 -1.07 1.24; O 140: 1.37 0.64 -3.16; O 164: -3.30 1.56 0.48; Ga 47: -2.21 2.40 1.75; O 72: -0.31 -2.27 2.97; Zn 56: 3.00 2.49 0.22; O 79: -0.47 -3.93 -0.13; O 146: -1.61 3.61 0.43; In 10: 2.15 -3.58 -1.26", "about_this_form": ["In r²SCAN this form's highest filled level lies over the conduction edge or within 0.6 eV of it, so in a larger cell the band may take its electrons."], "electrons": "one more than O²⁻, OH⁻, H⁻ and H₂ need", "spin's_spread": {"r²SCAN": 0.074, "LAK": 0.068, "HSE06": 0.062}, "atom_with_the_most_spin_in_its_sphere": {"r²SCAN": "O 118", "LAK": "In 39", "HSE06": "In 39"}, "nuclei,_which_are_any_H_and_the_atoms_with_the_most_spin_or_contact_density": [{"nucleus": "¹¹⁵In of atom 39", "neighbours": "O at 2.10, 2.11, 2.21, 2.23 and 2.36 Å; nearest metal Ga at 3.10 Å", "from_the_defect_Å": 1.71, "in_the_perfect_film": "O at 2.07, 2.09, 2.10, 2.12 and 2.20 Å; nearest metal Zn at 3.06 Å", "moved_from_there_Å": 0.48, "spin_in_s,_p_and_d": {"r²SCAN": "0.052 0.038 0.006", "LAK": "0.053 0.044 0.004", "HSE06": "0.063 0.041 0.006"}, "isotropic_coupling_MHz": {"r²SCAN": 1574, "LAK": 1511, "HSE06": 1766}, "principal_values_MHz": {"r²SCAN": [1529, 1531, 1661], "LAK": [1461, 1464, 1608], "HSE06": [1717, 1718, 1864]}}, {"nucleus": "¹⁷O of atom 118", "neighbours_(and_how_many_O_each_metal_has)": "Zn at 1.93 Å (4 O), In at 2.04 Å (4 O), In at 2.21 Å (5 O), In at 2.30 Å (5 O)", "from_the_defect_Å": 2.46, "in_the_perfect_film": "Zn at 1.93 Å (4 O), In at 2.12 Å (5 O), In at 2.16 Å (5 O), In at 2.20 Å (5 O)", "moved_from_there_Å": 0.3, "spin_in_s,_p_and_d": {"r²SCAN": "0.008 0.089 0.000", "LAK": "0.008 0.093 0.000", "HSE06": "0.010 0.093 0.000"}, "isotropic_coupling_MHz": {"r²SCAN": -76, "LAK": -78, "HSE06": -83}, "principal_values_MHz": {"r²SCAN": [-57, -59, -111], "LAK": [-61, -61, -112], "HSE06": [-63, -64, -121]}}, {"nucleus": "⁶⁹Ga of atom 53", "neighbours": "O at 1.79, 1.81 and 1.82 Å; nearest metal Zn at 2.89 Å", "from_the_defect_Å": 1.99, "in_the_perfect_film": "O at 1.81, 1.84, 1.84 and 1.87 Å; nearest metal Zn at 2.92 Å", "moved_from_there_Å": 0.13, "spin_in_s,_p_and_d": {"r²SCAN": "0.024 0.045 0.014", "LAK": "0.025 0.047 0.014", "HSE06": "0.025 0.048 0.015"}, "isotropic_coupling_MHz": {"r²SCAN": 457, "LAK": 464, "HSE06": 449}, "principal_values_MHz": {"r²SCAN": [420, 423, 529], "LAK": [422, 425, 546], "HSE06": [410, 414, 522]}}, {"nucleus": "¹⁷O of atom 161", "neighbours_(and_how_many_O_each_metal_has)": "In at 2.04 Å (4 O), In at 2.20 Å (5 O), In at 2.36 Å (5 O), In at 2.47 Å (6 O)", "from_the_defect_Å": 2.14, "in_the_perfect_film": "In at 1.99 Å (4 O), In at 2.12 Å (5 O), In at 2.13 Å (6 O)", "moved_from_there_Å": 1.04, "spin_in_s,_p_and_d": {"r²SCAN": "0.007 0.043 0.000", "LAK": "0.007 0.047 0.000", "HSE06": "0.008 0.041 0.000"}, "isotropic_coupling_MHz": {"r²SCAN": -65.2, "LAK": -66.0, "HSE06": -70.8}, "principal_values_MHz": {"r²SCAN": [-56.7, -57.0, -81.9], "LAK": [-57.6, -58.1, -82.4], "HSE06": [-62.1, -62.3, -88.0]}}, {"nucleus": "¹¹⁵In of atom 12", "neighbours": "O at 2.01, 2.04, 2.06 and 2.16 Å; nearest metal Ga at 3.13 Å", "from_the_defect_Å": 2.31, "in_the_perfect_film": "O at 2.04, 2.10, 2.12, 2.16 and 2.21 Å; nearest metal In at 3.14 Å", "moved_from_there_Å": 0.16, "spin_in_s,_p_and_d": {"r²SCAN": "0.008 0.005 0.005", "LAK": "0.005 0.003 0.005", "HSE06": "0.009 0.006 0.005"}, "isotropic_coupling_MHz": {"r²SCAN": 236, "LAK": 153, "HSE06": 247}, "principal_values_MHz": {"r²SCAN": [225, 226, 257], "LAK": [141, 143, 176], "HSE06": [234, 236, 271]}}, {"nucleus": "¹¹⁵In of atom 10", "neighbours": "O at 2.11, 2.13, 2.14, 2.17 and 2.30 Å; nearest metal In at 3.19 Å", "from_the_defect_Å": 4.36, "in_the_perfect_film": "O at 2.13, 2.14, 2.14, 2.14 and 2.16 Å; nearest metal In at 3.17 Å", "moved_from_there_Å": 0.14, "spin_in_s,_p_and_d": {"r²SCAN": "0.004 0.001 0.001", "LAK": "0.003 0.001 0.001", "HSE06": "0.004 0.002 0.001"}, "isotropic_coupling_MHz": {"r²SCAN": 111, "LAK": 87, "HSE06": 103}, "principal_values_MHz": {"r²SCAN": [109, 109, 116], "LAK": [84, 85, 91], "HSE06": [101, 101, 108]}}], "ESR_pattern's_standard_deviation_mT": {"whole": {"r²SCAN": 165.8, "LAK": 157.9, "HSE06": 185.0}, "without_the_nucleus_that_adds_most": {"r²SCAN": 36.9, "LAK": 29.2, "HSE06": 36.4}}, "run_times": ["r²SCAN single point with spin, and hyperfine couplings, in VASP (167 atoms): 1,640 s on 16 vCPUs (Intel Xeon).", "LAK single point with spin, and hyperfine couplings, in VASP (167 atoms): 3,122 s on 16 vCPUs (Intel Xeon).", "HSE06 single point with spin, and hyperfine couplings, in VASP (167 atoms): 4,093 s on 32 vCPUs (AMD EPYC)."]}